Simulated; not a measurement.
{"formula": "Ag2CdSnTe4", "space_group": "I-42m", "property": "quasiparticle band gap", "method": {"name": "G₀W₀ from HSE06, without phonons or spin–orbit coupling", "program": "dft", "known_error": "In our tests on six crystals whose gaps in r²SCAN are too narrow to start from, G₀W₀ from HSE06 without spin–orbit coupling was 0.1 to 0.5 eV wider than the measured gap."}, "notes": ["Spin–orbit coupling on Sn and Te can narrow the gap by tenths of an eV or more where their p or d states form a band edge, above all a degenerate one.", "The DFT code gives the quasiparticle levels, and our own scripts extrapolate them in plane waves and k-points and interpolate them onto a denser mesh of k-points."], "values": {"band_gap_eV": 0.79, "gap_type": "direct", "valence_top_at": "Γ", "conduction_bottom_at": "Γ", "least_direct_gap_eV": 0.79, "numerical_error_eV": 0.07, "quasiparticle_weight_at_valence_top": 0.75, "quasiparticle_weight_at_conduction_bottom": 0.77, "gap_between_the_same_states_in_HSE06_eV": 0.59, "gap_between_the_same_states_with_bare_exchange_eV": 5.3, "band_gap_with_spin_orbit_eV": null}, "structure": {"cell": {"a": 6.414, "c": 12.947}, "sites": [["Ag", "4d", 0, 0.5, 0.25], ["Cd", "2a", 0, 0, 0], ["Sn", "2b", 0, 0, 0.5], ["Te", "8i", 0.2458, 0.2458, 0.3713]], "relaxed_in": "r²SCAN+rVV10", "starting_structure": "a calculated one, made by putting other elements into a structure from the Materials Project or the Crystallography Open Database and relaxing it with the learned potential PET-OMat"}, "ground_state": {"method": "r²SCAN+rVV10", "program": "dft", "energy_above_hull_meV_per_atom": 26, "band_gap_eV": 0.15, "band_gap_with_spin_orbit_eV": 0.0, "magnetic_order": "none"}, "notes_on_the_results": {"notes": ["On 64 k-points, with the screening and the empty bands cut off at 100 eV, G₀W₀'s gap is an unconverged 0.68 eV. Extrapolating the mesh, from 32 and 64 points, changes that by +0.06 eV. Extrapolating the basis, by runs with harder PAW files and cutoffs of up to 260 eV on a coarser mesh, and by a remainder that is fitted to higher cutoffs in small cells, changes it by +0.05 eV. The numerical error is about ±0.07 eV, mostly from the basis.", "The gap with spin–orbit coupling isn't given as a value. The coupling leaves r²SCAN with little or no gap. Adding its shifts all the same would leave 0.62 eV, which may be far out."]}, "run_times": {"this_property": ["G₀W₀@HSE06 quasiparticle energies with their ground state, 4 runs (8 atoms): from 51 s (4 k-points, 1,354 bands, 165 eV screening cutoff) to 80 s (32 k-points, 673 bands, 100 eV screening cutoff) on 16 vCPUs, summing to 4.3 min.", "G₀W₀@HSE06 quasiparticle energies with their ground state (8 atoms, 4×4×4 k-mesh, 673 bands, 100 eV screening cutoff): 52 s on 60 vCPUs (AMD EPYC).", "G₀W₀@HSE06 quasiparticle energies with their ground state (8 atoms, 4 k-points, 673 bands, 100 eV screening cutoff): 58 s on 4 vCPUs (Intel Xeon).", "r²SCAN+rVV10 single point with band energies, 2 runs (8 atoms, 5×5×5 k-mesh): 13 s (bands at 2 k-points) and 15 s (bands at 8 k-points) on 4 vCPUs (Intel Xeon 6975P-C).", "r²SCAN single point, 2 runs (8 atoms): 7 s (32 k-points) and 7 s (147 k-points) on 4 vCPUs.", "r²SCAN single point with band energies, 4 runs (8 atoms, 5×5×5 k-mesh): from 11 s (bands at 3 k-points) to 23 s (bands at 2 k-points) on 4 vCPUs, summing to 63 s.", "r²SCAN+SOC single point with band energies (8 atoms, 75 k-points, with a search for the band edges over many further k-points): 39 s on 16 vCPUs (AMD EPYC).", "Together these used 2.4 vCPU-hours."]}}